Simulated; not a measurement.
{"formula": "Hf2WIn", "space_group": "P4/mmm", "property": "Bader charges", "method": {"name": "r²SCAN, with Bader's analysis of the density", "program": "our DFT code", "known_error": "In our tests on over 100 crystals, our DFT code's and VASP's mean charges of an element differed by 0.01 e in the median, and by about 0.3 e at most, in perchlorates, where our DFT code's match a calculation with all the electrons."}, "notes": ["A Bader charge is not an oxidation state: in a salt it's usually smaller, and in an alloy it also counts how the atoms share the space.", "Our own script averages the atoms' charges, and gives any maximum of the density on a bond between two like atoms of a non-metal or metalloid to those atoms.", "Electrons between the atoms, as in an electride, count as an atom's unless the density has a maximum there.", "The values leave out spin–orbit coupling."], "structure": {"cell": {"a": 3.449, "c": 6.712}, "sites": [["Hf", "2g", 0, 0, 0.2259], ["W", "1c", 0.5, 0.5, 0], ["In", "1d", 0.5, 0.5, 0.5]], "relaxed_in": "r²SCAN", "starting_structure": "a calculated one from the Alexandria database"}, "values": {"mean_charges_e": {"Hf": 1.17, "W": -1.42, "In": -0.93}, "mean_basin_volumes_Å3": {"Hf": 15.6, "W": 24.0, "In": 24.8}}, "ground_state": {"method": "r²SCAN", "program": "our DFT code", "energy_above_hull_meV_per_atom": 32, "magnetic_order": "none"}, "run_times": {"this_property": ["Our DFT code, r²SCAN single point with Bader charges (4 atoms, 2,700 k-points): 30 s on 4 vCPUs (AMD EPYC)."]}}